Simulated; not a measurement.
{"formula": "Pt2GeBi3", "space_group": "Pm", "property": "plasma frequency and Fermi velocity", "method": {"name": "r²SCAN+rVV10", "program": "The DFT code and BoltzTraP2 26.3.1", "known_error": "In our tests on 28 metals, its plasma frequencies missed the measured ones by 13% in the median and were mostly too high, most of all in the magnets Fe and FeSn, at 1.7 and 2.6 times the measured."}, "notes": ["BoltzTraP2 interpolated the bands from 2868 irreducible k-points. The sums over the Fermi surface are at 300 K, without spin–orbit coupling. The plasma frequency is Drude's, unscreened. All electrons are taken to have one mean free path λ, which isn't calculated. Correlations that make electrons heavier are left out."], "values": {"plasma_frequency_eV": 4.48, "rms_fermi_velocity_1e5_m_per_s": 8.17, "resistivity_times_mean_free_path_1e-16_ohm_m2": 20.6, "lowest_plasma_frequency_eV": 3.53, "highest_plasma_frequency_eV": 5.03, "resistivity_times_mean_free_path_along_best_axis_1e-16_ohm_m2": 15.9, "resistivity_times_mean_free_path_along_worst_axis_1e-16_ohm_m2": 32.5}, "structure": {"cell": {"a": 5.473, "b": 3.971, "c": 6.701, "beta": 92.24}, "sites": [["Pt", "1a", 0, 0, 0], ["Pt", "1b", 0.4569, 0.5, 0.4693], ["Ge", "1a", 0.2035, 0, 0.3419], ["Bi", "1a", 0.794, 0, 0.6033], ["Bi", "1b", 0.2763, 0.5, 0.8394], ["Bi", "1b", 0.704, 0.5, 0.1268]], "relaxed_in": "r²SCAN+rVV10", "starting_structure": "a calculated one, made by putting other elements into a structure from the Materials Project or the Crystallography Open Database and relaxing it with the learned potential PET-OMat"}, "ground_state": {"method": "r²SCAN+rVV10", "program": "dft", "energy_above_hull_meV_per_atom": 50, "magnetic_order": "none"}, "notes_on_the_results": {"notes": ["The plasma frequency is 5.03 eV along b, 4.73 along a and 3.53 normal to the ab plane, with a root mean square of 4.48. On their own k-mesh, these sums have 0.28 states per eV and atom at the Fermi level.", "The resistivity times λ is 15.9 × 10⁻¹⁶ Ω m² along b, 19.3 along a and 32.5 normal to the ab plane, with a harmonic mean of 20.6."]}, "run_times": {"this_property": ["r²SCAN+rVV10 single point with band energies, 8 runs (6 atoms, 294 k-points): from 12 s (bands at 140 k-points) to 29 s (bands at 1,434 k-points) on 16 vCPUs (AMD EPYC), summing to 2.6 min.", "BoltzTraP2, band interpolation and Boltzmann transport, 4 runs (6 atoms, 6 bands): from 9 s (140 irreducible k-points) to 55 s (2,868 irreducible k-points) on 4 vCPUs (AMD EPYC), summing to 88 s.", "Together these used 47 vCPU-minutes."]}}